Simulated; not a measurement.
{"formula": "BaAgAu", "space_group": "P-6m2", "property": "electric field gradients and quadrupole couplings", "method": {"name": "r²SCAN", "program": "dft", "known_error": "These runs use's own PAW data, which differ from the ground state's."}, "notes": ["The gradients are for atoms at rest. Vzz is the tensor's principal value of largest size. A coupling is the size of eQVzz/h, for the isotope's tabulated quadrupole moment Q (Stone, IAEA, INDC(NDS)-0833, 2021).", "Spin–orbit coupling is left out, which can move the gradients at and beside Au. In our tests it moved some heavy elements' by next to nothing, and Bi's in Bi₂Se₃ by over half."], "caution": "Some of these results are doubtful; see the notes after them.", "structure": {"cell": {"a": 4.834, "c": 4.288}, "sites": [["Ba", "1a", 0, 0, 0], ["Ag", "1d", "1/3", "2/3", 0.5], ["Au", "1f", "2/3", "1/3", 0.5]], "relaxed_in": "r²SCAN", "starting_structure": "a calculated one from the Open Quantum Materials Database"}, "values": {"sites": {"Ba": {"Vzz_1e21_V_per_m2": -0.62, "asymmetry": 0.0, "isotope": "137Ba", "quadrupole_coupling_size_MHz": 3.54, "highest_NQR_line_MHz": 1.77}, "Ag": {"Vzz_1e21_V_per_m2": 9.94, "asymmetry": 0.0}, "Au": {"Vzz_1e21_V_per_m2": 24.4, "asymmetry": 0.0, "Vzz_axis": "along c", "isotope": "197Au", "quadrupole_coupling_size_MHz": 323, "highest_NQR_line_MHz": 161}}}, "ground_state": {"method": "r²SCAN", "program": "dft", "energy_above_hull_meV_per_atom": 0, "magnetic_order": "none"}, "notes_on_the_results": {"notes": ["By Löwdin's projections in the DFT code, Au's d orbitals hold 9.76 electrons, and dxy + dx²−y² − (dxz + dyz)/2 − dz² is −0.01, with z along the axis of Vzz. These counts move charge from anions to cations, so they compare only between sites with like neighbours, and to about 0.03 electron. A positive imbalance makes Vzz more positive, but uneven p orbitals, which aren't counted, often outweigh it.", "The gradient at Au is less sure than the known error says. Those of linear gold(I) were 11 to 38% too small, and those of square-planar gold(III) up to 1.9 mm/s off, most of all where the measured one is near zero.", "At Ba and Ag, a coarser mesh of k-points may change the gradient by up to a quarter, or by 0.04 × 10²¹ V/m² where it is small."]}, "run_times": {"this_property": ["r²SCAN single point with electric field gradients (3 atoms, 13,754 k-points): 2.1 min on 4 vCPUs (Intel Xeon).", "r²SCAN single point with electric field gradients on a coarser k-mesh as a check (3 atoms, 5,491 k-points): 29 s on 4 vCPUs (Intel Xeon).", "r²SCAN single point (3 atoms, 3,136 k-points): 23 s on 4 vCPUs (AMD EPYC).", "Together these used 12 vCPU-minutes."]}}